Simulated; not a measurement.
{"subject": "A step of wet etching: the B–O bond of B(OH)₂–OSi(OH)₃, attacked in water by HCl, with 3 further water molecules", "context": "The cluster is a free molecule that stands for one site of borosilicate glass, with no lattice to hold it. The etchant is met in hydrochloric acid and the SC-2 clean. Clusters and etchants are crossed systematically, so this needn't be a workable etch, and one step's rate isn't a film's etch rate.", "cluster_smiles": "O[Si](O)(O)[O:2][B:1](O)O", "etchant_smiles": "[ClH:3]", "numbered_atoms": "1 is the centre, 2 leaves it, and 3 or an atom like it attacks. Protons on N, O, S and halogens are free to move, so the names are of the starting forms.", "total_charge": 0, "method": {"search": "A learned potential (OrbMol-v2), with a correction for the solvent that we fitted to DFT, searched at random for the complexes, intermediates and saddles, with protons passing directly or by way of the other molecules. It kept only paths on which the named etchant breaks the named bond, though a water may bind the centre too, and which leave the cluster's other bonds whole. So an attack by another of the molecules, on another bond or on a capping group may be faster. Most of that search ran on a quicker network that we taught to copy the potential, which then refined the lowest. All structures are closed shells, so no path by way of radicals, or of the solid's own electrons and holes, was searched.", "structures_and_vibrations": "B3LYP-D4 in PySCF, in a C-PCM continuum of water with SMD's radii (but at least 2 Å for metals), then converged the lowest candidates, followed each saddle downhill to both its ends by relaxations in short steps, and gave the vibrations, by differences of its forces. Its basis is def2-SVP on H to F, and def2-TZVP on heavier atoms without the main groups' f functions, with diffuse functions on N, chalcogens and halogens. Every structure, vibration and energy here is from DFT or beyond. ", "energies": "Final energies are single points by PySCF, in the def2-TZVPD basis with density fitting, in SMD's continuum of water at 25 °C, with SMD18's radii for Br and I and at least 2 Å for each metal. Elements past Kr have def2's scalar-relativistic core potentials, and there is no other relativity, no spin–orbit coupling and no counterpoise correction. The second continuum is C-PCM, with 1.2 times the van der Waals radii (1.32 Å for H, and at least 2.4 Å for metals) and no surface tensions. The values in a vacuum are on the same structures. There most ions with two or more negative charges don't bind their last electrons, which only the basis holds in. CCSD(T) is a composite estimate of its basis limit in a vacuum, with ωB97M-V's solvation energy added: Hartree–Fock in quadruple zeta, MP2's correlation extrapolated from triple and quadruple zeta (both by PySCF), and Psi4's DLPNO-CCSD(T) less its local MP2 in triple zeta, with its normal cut-offs, but for a tight one on pairs and looser ones on triples. The bases are jun-cc-pV(n+d)Z for H, B to F and Al to Cl, cc-pwCVnZ for the d block, and aug-cc-pwCVnZ less its highest diffuse shell for the heavier p block, with core potentials from Cu on. The d block's outer cores and the heavier p block's d shells are correlated, and other cores are frozen. On 14 small reactions of ours, the local approximation was 0.014 eV (0.6% of their mean size) from canonical CCSD(T) on average, and at most 0.04 eV (3%), and bound every complex a little too weakly.", "charges_and_bond_orders": "Charges, Wiberg's bond orders (both in intrinsic atomic orbitals) and frontier levels are ωB97M-V's in SMD. Atoms are numbered by their lines in that point's own structure, and angles are in degrees.", "free_energies": "A free energy adds to each method's energy the zero-point and thermal terms of a rigid rotor and harmonic oscillator, with Grimme's free-rotor entropy for soft modes, at 1 mol/L. Each state is the lowest arrangement that was found for it, with no symmetry number or entropy of conformers, so values are for one bond. Changes of conformer and of hydrogen bonds, the moves of protons away from an intermediate's centre or within the reactants' and products' complexes, and a metal's uptake of water are all taken to be fast.", "barriers_and_rates": "The barrier is the largest rise in free energy along the path, from the separate reactants, their complex, or any intermediate that is reached before that rise's top. B3LYP-D4, with estimated thermal terms, judges which minima off the path are so reached. But where such a minimum seemed deep enough to raise the barrier, and its way in lay within about 30 kJ/mol of that top, ωB97M-V at 25 °C settles it for all methods. Every method's barrier is along the path that is lowest by ωB97M-V, which needn't be its own lowest. Rates are Eyring's, with no tunnelling or recrossing. The continuum is that of pure water at 25 °C at every temperature, which is a rough stand-in for a hot or concentrated bath, and its own entropy is counted in the energy. Bringing molecules together costs a gas's entropy here, so a barrier from the separate reactants probably grows too fast with temperature, by roughly 15 kJ/mol in 100 K, and these rates give no reliable activation energy."}, "known_errors": "These calculations missed their check against measurements, in every method. On 31 measured rates of molecules in water, ωB97M-V's barriers are 13 kJ/mol (17%) off on average, which is over a hundredfold in rate. It orders 49 of 53 clearly different pairs of molecules' rates rightly, but its differences are about as far off as the measured ones are large. Against 19 etch rates of Si, Ge and their compounds, each taken as one site's barrier, it's 27 kJ/mol (30%) off, and orders only 16 of 21 clear pairs rightly, so it doesn't predict selectivities. Its 22 activation energies are 30 kJ/mol (51%) too low on average. No molecule tested an oxidation, fluoride's attack on Si, or any bond of Si or Ge but Si–O, and nothing tested HfO₂, ZrO₂, a low-k film or any III–V compound but AlN. For four reactions of fluoroborates, ωB97M-V's barriers are 16 kJ/mol (17%) off on average. In our own tests, three new searches in place of the one, with an earlier and less thorough way of following them up, moved 102 barriers by 4 kJ/mol (6%) on average, 13 of them by over 10, and by at most 26. Converging and vibrating the structures again in a triple-zeta basis on every atom moved 21 smaller cases' barriers by 1.2 kJ/mol (1.4%) on average, and by at most 4. The forces leave out the grid's response. Adding it, on a finer grid, moved 34 structures' free energies by 0.3 kJ/mol on average (0.4% of a typical barrier), and by at most 3.", "separate_reactants": {"about": "The zero of every level is the cluster alone at 1 mol/L, and the etchant together with its waters at 1 mol/L, each in the continuum. That leaves out the coming together of Cl⁻ and H₃O⁺ from a dilute bath, whose free energy is +22 kJ/mol by ωB97M-V at 1 mol/L, from three waters round each.", "cluster": {"centre": "B2", "centre's_charge": 0.99, "centre's_neighbours": [{"atoms": "B2–O4", "group": "O(Si), which leaves", "length_ang": 1.375, "bond_order": 0.94, "charge": -0.89, "hydrogen_bonds_accepted": 0}, {"atoms": "B2–O1", "group": "OH", "length_ang": 1.367, "bond_order": 1.01, "charge": -0.75, "hydrogen_bonds_accepted": 0, "angle_from_the_leaving_atom": 121}, {"atoms": "B2–O3", "group": "OH", "length_ang": 1.369, "bond_order": 1.0, "charge": -0.75, "hydrogen_bonds_accepted": 0, "angle_from_the_leaving_atom": 119}], "highest_filled_eV": -11.565, "lowest_empty_eV": 0.49}, "etchant_with_its_waters": {"molecules": "Cl⁻ + H₃O⁺ + 2 H₂O", "highest_filled_eV": -9.665}}, "mechanism": "associative: the centre takes a new group, and the bond breaks afterwards", "lowest_path_found": [{"point": "the reactants' complex", "molecules": "BSiH₅O₆ + Cl⁻ + H₃O⁺ + 2 H₂O", "free_energy_at_25_C_kJ_per_mol": {"ωB97M-V": 7.7, "PBE0-D3(BJ)": 2.6, "r²SCAN-D4": 3.7, "LC-ωPBE-D3(BJ)": 8.4, "ωB97M-V in C-PCM": 7.7}, "energy_without_thermal_terms_by_ωB97M-V_kJ_per_mol": -51.8, "centre": "B6", "centre's_charge": 0.97, "centre's_neighbours": [{"atoms": "B6–O5", "group": "O(Si), which leaves", "length_ang": 1.366, "bond_order": 0.95, "charge": -0.86, "hydrogen_bonds_accepted": 0}, {"atoms": "B6–O7", "group": "OH", "length_ang": 1.381, "bond_order": 0.97, "charge": -0.72, "hydrogen_bonds_accepted": 1, "angle_from_the_leaving_atom": 116}, {"atoms": "B6–O8", "group": "OH", "length_ang": 1.359, "bond_order": 1.05, "charge": -0.75, "hydrogen_bonds_accepted": 0, "angle_from_the_leaving_atom": 125}]}, {"point": "saddle 1", "what": "Between the two ends of its descents, B6–Cl9 forms.", "unstable_mode_per_cm": "124i", "that_mode_mostly_changes": ["B6–Cl9"], "free_energy_at_25_C_kJ_per_mol": {"ωB97M-V": 73.9, "PBE0-D3(BJ)": 75.9, "r²SCAN-D4": 74.8, "LC-ωPBE-D3(BJ)": 80.1, "ωB97M-V in C-PCM": 73.9}, "energy_without_thermal_terms_by_ωB97M-V_kJ_per_mol": 8.0, "centre": "B6", "centre's_charge": 0.87, "centre's_neighbours": [{"atoms": "B6–O5", "group": "O(Si), which leaves", "length_ang": 1.386, "bond_order": 0.91, "charge": -0.87, "hydrogen_bonds_accepted": 0}, {"atoms": "B6–O7", "group": "OH", "length_ang": 1.406, "bond_order": 0.89, "charge": -0.73, "hydrogen_bonds_accepted": 1, "angle_from_the_leaving_atom": 121}, {"atoms": "B6–O8", "group": "OH", "length_ang": 1.389, "bond_order": 0.94, "charge": -0.73, "hydrogen_bonds_accepted": 1, "angle_from_the_leaving_atom": 116}, {"atoms": "B6–Cl9", "group": "Cl", "length_ang": 2.554, "bond_order": 0.33, "charge": -0.76, "hydrogen_bonds_accepted": 0, "angle_from_the_leaving_atom": 98}]}, {"point": "intermediate 1", "what": "an adduct", "molecules": "BSiH₅O₆Cl⁻ + H₃O⁺ + 2 H₂O", "free_energy_at_25_C_kJ_per_mol": {"ωB97M-V": 63.7, "PBE0-D3(BJ)": 60.3, "r²SCAN-D4": 60.6, "LC-ωPBE-D3(BJ)": 60.9, "ωB97M-V in C-PCM": 64.8}, "energy_without_thermal_terms_by_ωB97M-V_kJ_per_mol": -2.3, "centre": "B6", "centre's_charge": 0.76, "centre's_neighbours": [{"atoms": "B6–O5", "group": "O(Si), which leaves", "length_ang": 1.429, "bond_order": 0.82, "charge": -0.89, "hydrogen_bonds_accepted": 0}, {"atoms": "B6–O7", "group": "OH", "length_ang": 1.463, "bond_order": 0.77, "charge": -0.73, "hydrogen_bonds_accepted": 1, "angle_from_the_leaving_atom": 115}, {"atoms": "B6–O8", "group": "OH", "length_ang": 1.441, "bond_order": 0.82, "charge": -0.75, "hydrogen_bonds_accepted": 1, "angle_from_the_leaving_atom": 111}, {"atoms": "B6–Cl9", "group": "Cl", "length_ang": 2.014, "bond_order": 0.75, "charge": -0.44, "hydrogen_bonds_accepted": 0, "angle_from_the_leaving_atom": 106}]}, {"point": "saddle 2", "what": "Between the two ends of its descents, H22 moves from O11 to O5.", "unstable_mode_per_cm": "438i", "that_mode_mostly_changes": ["O11–H22", "O5–H22"], "free_energy_at_25_C_kJ_per_mol": {"ωB97M-V": 76.6, "PBE0-D3(BJ)": 78.0, "r²SCAN-D4": 75.3, "LC-ωPBE-D3(BJ)": 75.1, "ωB97M-V in C-PCM": 74.7}, "energy_without_thermal_terms_by_ωB97M-V_kJ_per_mol": 18.6, "note": "By ωB97M-V, with the thermal terms, it lies under a neighbouring minimum, and so is no barrier from that side.", "centre": "B6", "centre's_charge": 0.75, "centre's_neighbours": [{"atoms": "B6–O5", "group": "OH(Si), which leaves", "length_ang": 1.519, "bond_order": 0.64, "charge": -0.79, "hydrogen_bonds_accepted": 0}, {"atoms": "B6–O7", "group": "OH", "length_ang": 1.428, "bond_order": 0.85, "charge": -0.75, "hydrogen_bonds_accepted": 1, "angle_from_the_leaving_atom": 107}, {"atoms": "B6–O8", "group": "OH", "length_ang": 1.419, "bond_order": 0.89, "charge": -0.78, "hydrogen_bonds_accepted": 0, "angle_from_the_leaving_atom": 112}, {"atoms": "B6–Cl9", "group": "Cl", "length_ang": 1.979, "bond_order": 0.79, "charge": -0.41, "hydrogen_bonds_accepted": 0, "angle_from_the_leaving_atom": 104}], "other_changing_bonds": [{"atoms": "O5–H22", "length_ang": 1.164, "bond_order": 0.44}, {"atoms": "O11–H22", "length_ang": 1.26, "bond_order": 0.37}]}, {"point": "intermediate 2", "what": "an adduct", "molecules": "BSiH₆O₆Cl + 3 H₂O", "free_energy_at_25_C_kJ_per_mol": {"ωB97M-V": 79.3, "PBE0-D3(BJ)": 82.3, "r²SCAN-D4": 80.6, "LC-ωPBE-D3(BJ)": 78.7, "ωB97M-V in C-PCM": 76.0}, "energy_without_thermal_terms_by_ωB97M-V_kJ_per_mol": 17.4, "centre": "B6", "centre's_charge": 0.75, "centre's_neighbours": [{"atoms": "B6–O5", "group": "OH(Si), which leaves", "length_ang": 1.538, "bond_order": 0.61, "charge": -0.77, "hydrogen_bonds_accepted": 0}, {"atoms": "B6–O7", "group": "OH", "length_ang": 1.426, "bond_order": 0.85, "charge": -0.75, "hydrogen_bonds_accepted": 1, "angle_from_the_leaving_atom": 106}, {"atoms": "B6–O8", "group": "OH", "length_ang": 1.417, "bond_order": 0.89, "charge": -0.78, "hydrogen_bonds_accepted": 0, "angle_from_the_leaving_atom": 111}, {"atoms": "B6–Cl9", "group": "Cl", "length_ang": 1.962, "bond_order": 0.81, "charge": -0.4, "hydrogen_bonds_accepted": 0, "angle_from_the_leaving_atom": 104}]}, {"point": "saddle 3", "what": "Between the two ends of its descents, B6–O5 breaks.", "unstable_mode_per_cm": "219i", "that_mode_mostly_changes": ["O5–B6"], "free_energy_at_25_C_kJ_per_mol": {"ωB97M-V": 91.3, "PBE0-D3(BJ)": 95.5, "r²SCAN-D4": 95.4, "LC-ωPBE-D3(BJ)": 93.2, "ωB97M-V in C-PCM": 88.1}, "energy_without_thermal_terms_by_ωB97M-V_kJ_per_mol": 32.8, "centre": "B6", "centre's_charge": 0.73, "centre's_neighbours": [{"atoms": "B6–O5", "group": "OH(Si), which leaves", "length_ang": 1.985, "bond_order": 0.28, "charge": -0.84, "hydrogen_bonds_accepted": 0}, {"atoms": "B6–O7", "group": "OH", "length_ang": 1.374, "bond_order": 0.98, "charge": -0.73, "hydrogen_bonds_accepted": 1, "angle_from_the_leaving_atom": 102}, {"atoms": "B6–O8", "group": "OH", "length_ang": 1.387, "bond_order": 0.95, "charge": -0.72, "hydrogen_bonds_accepted": 1, "angle_from_the_leaving_atom": 101}, {"atoms": "B6–Cl9", "group": "Cl", "length_ang": 1.853, "bond_order": 0.97, "charge": -0.27, "hydrogen_bonds_accepted": 0, "angle_from_the_leaving_atom": 98}]}, {"point": "the products' complex", "molecules": "SiH₄O₄ + BH₄O₃Cl + 2 H₂O", "free_energy_at_25_C_kJ_per_mol": {"ωB97M-V": 56.5, "PBE0-D3(BJ)": 56.1, "r²SCAN-D4": 58.5, "LC-ωPBE-D3(BJ)": 52.8, "ωB97M-V in C-PCM": 54.8}, "energy_without_thermal_terms_by_ωB97M-V_kJ_per_mol": 2.1, "centre": "B6", "centre's_charge": 0.77, "centre's_neighbours": [{"atoms": "B6–O5", "group": "OH(Si), which leaves", "length_ang": 3.641, "bond_order": 0, "charge": -0.94, "hydrogen_bonds_accepted": 0}, {"atoms": "B6–O7", "group": "OH", "length_ang": 1.427, "bond_order": 0.85, "charge": -0.74, "hydrogen_bonds_accepted": 1}, {"atoms": "B6–O8", "group": "OH₂", "length_ang": 1.522, "bond_order": 0.64, "charge": -0.63, "hydrogen_bonds_accepted": 0}, {"atoms": "B6–Cl9", "group": "Cl", "length_ang": 1.958, "bond_order": 0.82, "charge": -0.39, "hydrogen_bonds_accepted": 0}, {"atoms": "B6–O11", "group": "OH", "length_ang": 1.424, "bond_order": 0.86, "charge": -0.74, "hydrogen_bonds_accepted": 1}], "imaginary_modes_counted_as_real_per_cm": ["19i"]}], "barrier": {"at_25_C_kJ_per_mol": {"ωB97M-V": 91.3, "PBE0-D3(BJ)": 95.5, "r²SCAN-D4": 95.4, "LC-ωPBE-D3(BJ)": 93.2, "ωB97M-V in C-PCM": 88.1}, "range_over_the_methods_kJ_per_mol": 7.4, "that_range_as_percent_of_ωB97M-V's_barrier": 8, "by_ωB97M-V_it_runs": "from the separate reactants to saddle 3", "its_parts_by_ωB97M-V_kJ_per_mol": {"energy_in_a_vacuum": -27.2, "the_continuum": 60.1, "zero_point_energy": 6.5, "thermal_enthalpy": 1.9, "minus_T_times_entropy": 50.1}, "the_same_rise_by_the_structures'_B3LYP-D4_kJ_per_mol": 91.4}, "rates": [{"celsius": 25, "barrier_by_ωB97M-V_kJ_per_mol": 91.3, "log10_of_the_rate_per_second_with_1_mol_per_L_of_etchant_with_its_parts_together": {"ωB97M-V": -3.2, "PBE0-D3(BJ)": -3.9, "r²SCAN-D4": -3.9, "LC-ωPBE-D3(BJ)": -3.5, "ωB97M-V in C-PCM": -2.6}}, {"celsius": 80, "barrier_by_ωB97M-V_kJ_per_mol": 100.9, "log10_of_the_rate_per_second_with_1_mol_per_L_of_etchant_with_its_parts_together": {"ωB97M-V": -2.1, "PBE0-D3(BJ)": -2.7, "r²SCAN-D4": -2.6, "LC-ωPBE-D3(BJ)": -2.3, "ωB97M-V in C-PCM": -1.6}}], "another_path": {"mechanism": "direct: no adduct of the new group was found to lie on the path", "points": ["the reactants' complex", {"point": "saddle 4", "what": "Between the two ends of its descents, B6–Cl9 forms, B6–O5 breaks, H20 moves from O10 to O5 and H24 moves from O12 to O10.", "unstable_mode_per_cm": "186i", "that_mode_mostly_changes": ["O5–B6"], "free_energy_at_25_C_kJ_per_mol": {"ωB97M-V": 93.7, "PBE0-D3(BJ)": 98.5, "r²SCAN-D4": 98.9, "LC-ωPBE-D3(BJ)": 95.1, "ωB97M-V in C-PCM": 90.0}, "energy_without_thermal_terms_by_ωB97M-V_kJ_per_mol": 39.7, "centre": "B6", "centre's_charge": 0.76, "centre's_neighbours": [{"atoms": "B6–O5", "group": "OH(Si), which leaves", "length_ang": 2.054, "bond_order": 0.25, "charge": -0.85, "hydrogen_bonds_accepted": 0}, {"atoms": "B6–O7", "group": "OH", "length_ang": 1.369, "bond_order": 1.0, "charge": -0.74, "hydrogen_bonds_accepted": 0, "angle_from_the_leaving_atom": 99}, {"atoms": "B6–O8", "group": "OH", "length_ang": 1.38, "bond_order": 0.95, "charge": -0.71, "hydrogen_bonds_accepted": 1, "angle_from_the_leaving_atom": 100}, {"atoms": "B6–Cl9", "group": "Cl", "length_ang": 1.843, "bond_order": 0.97, "charge": -0.25, "hydrogen_bonds_accepted": 0, "angle_from_the_leaving_atom": 99}]}, "the products' complex"], "barrier_at_25_C_kJ_per_mol": {"ωB97M-V": 93.7, "PBE0-D3(BJ)": 98.5, "r²SCAN-D4": 98.9, "LC-ωPBE-D3(BJ)": 95.1, "ωB97M-V in C-PCM": 90.0}}, "other_minima": [{"point": "intermediate 3", "what": "an adduct", "molecules": "BSiH₈O₇⁺ + Cl⁻ + 2 H₂O", "free_energy_at_25_C_kJ_per_mol": {"ωB97M-V": 32.8, "PBE0-D3(BJ)": 32.8, "r²SCAN-D4": 31.5, "LC-ωPBE-D3(BJ)": 31.9, "ωB97M-V in C-PCM": 33.1}, "energy_without_thermal_terms_by_ωB97M-V_kJ_per_mol": -33.4, "centre": "B6", "centre's_charge": 0.92, "centre's_neighbours": [{"atoms": "B6–O5", "group": "O(Si), which leaves", "length_ang": 1.422, "bond_order": 0.85, "charge": -0.9, "hydrogen_bonds_accepted": 0}, {"atoms": "B6–O7", "group": "OH", "length_ang": 1.412, "bond_order": 0.91, "charge": -0.78, "hydrogen_bonds_accepted": 0, "angle_from_the_leaving_atom": 118}, {"atoms": "B6–O8", "group": "OH₂", "length_ang": 1.54, "bond_order": 0.62, "charge": -0.6, "hydrogen_bonds_accepted": 0, "angle_from_the_leaving_atom": 112}, {"atoms": "B6–O11", "group": "OH₂", "length_ang": 1.543, "bond_order": 0.61, "charge": -0.6, "hydrogen_bonds_accepted": 0, "angle_from_the_leaving_atom": 105}]}], "net_reaction": {"about": "That bond's reaction with the neutral reagent, between separate molecules in the continuum with no explicit water, each at 1 mol/L but for water, which is pure. Against eight measured equilibria, ωB97M-V's net reactions are 28 kJ/mol (109%) too favourable for the four in which HF replaces a borate's OH, and 6 (47%) off on average for the rest.", "smiles": "Cl + OB(O)O[Si](O)(O)O >> OB(O)Cl + O[Si](O)(O)O", "free_energy_at_25_C_kJ_per_mol": {"ωB97M-V": 25.1, "PBE0-D3(BJ)": 21.2, "r²SCAN-D4": 23.7, "LC-ωPBE-D3(BJ)": 24.6, "CCSD(T)": 25.6, "ωB97M-V in C-PCM": 31.0}, "energy_without_thermal_terms_by_ωB97M-V_kJ_per_mol": 30.6}, "other_saddles_or_held_points": {"about": "These are the structures' own B3LYP-D4 energies, with no thermal terms, above the reactants' complex. None is on the paths above.", "list": [{"between": ["the reactants' complex", "intermediate 3"], "is_a_saddle": true, "energy_kJ_per_mol": 44.6, "changing_bonds_ang": ["B–O 1.95", "O–H 1.39", "O–H 1.08"]}, {"between": ["the products' complex", "intermediate 1"], "is_a_saddle": true, "energy_kJ_per_mol": 100.9, "changing_bonds_ang": ["O–B 2.04"]}]}, "starts_in_the_search": 8633, "series": ["B–OSi(OH)₃, with OH or F on the centre, in which what changes is the number of F groups on the centre", "B(OH)₂ bound to a bridge, in which what changes is the group that leaves", "B(OH)₂–OSi(OH)₃ with each etchant"], "structures_ang": {"the separate cluster": ["O 2.422 1.452 0.560", "B 1.533 0.458 0.258", "O 1.956 -0.838 0.142", "O 0.203 0.745 0.060", "Si -1.135 -0.137 -0.262", "O -1.400 -1.011 1.094", "O -0.992 -1.056 -1.603", "O -2.360 0.864 -0.652", "H 2.009 2.328 0.617", "H 2.907 -0.954 0.293", "H -2.158 -1.614 1.121", "H -0.351 -1.783 -1.606", "H -2.633 1.546 -0.021"], "the reactants' complex": ["O -2.337 2.708 0.388", "Si -1.293 1.683 -0.328", "O -2.030 0.267 -0.754", "O -0.729 2.520 -1.596", "O -0.150 1.178 0.692", "B 1.111 0.874 1.122", "O 1.205 0.415 2.421", "O 2.235 0.979 0.365", "Cl 1.758 1.135 -2.698", "O -0.793 -1.990 -0.253", "O -0.341 -1.947 2.265", "O 1.358 -1.779 -1.597", "H -2.882 2.390 1.124", "H -2.758 0.271 -1.395", "H 0.056 2.132 -2.061", "H 0.216 -1.161 2.459", "H 2.083 1.162 -0.593", "H 2.115 0.210 2.686", "H -1.326 -1.160 -0.450", "H 0.088 -1.912 -0.792", "H -0.580 -1.992 0.756", "H 0.168 -2.711 2.579", "H 1.458 -0.877 -1.991", "H 1.367 -2.391 -2.349"], "saddle 1": ["O 0.364 -1.830 -1.105", "Si -0.244 -1.836 0.402", "O -1.835 -1.434 0.263", "O -0.214 -3.337 1.040", "O 0.564 -0.822 1.372", "B 0.906 0.514 1.506", "O -0.084 1.513 1.465", "O 2.168 0.875 1.050", "Cl 1.288 0.534 4.031", "O -0.506 1.942 -1.117", "O -2.527 0.494 -1.556", "O 1.616 0.548 -1.705", "H 0.834 -1.023 -1.424", "H -2.400 -1.446 1.051", "H 0.636 -3.718 1.307", "H -0.914 1.240 1.884", "H 2.359 1.815 1.190", "H -0.404 1.890 -0.115", "H 0.309 1.459 -1.478", "H -1.343 1.360 -1.352", "H -2.372 -0.265 -0.943", "H -2.544 0.113 -2.449", "H 2.223 0.717 -2.443", "H 2.121 0.696 -0.875"], "intermediate 1": ["O 0.313 -1.764 -1.107", "Si -0.251 -1.784 0.421", "O -1.834 -1.313 0.290", "O -0.177 -3.301 1.039", "O 0.593 -0.879 1.441", "B 0.992 0.468 1.705", "O -0.025 1.480 1.420", "O 2.220 0.782 1.020", "Cl 1.329 0.574 3.688", "O -0.393 1.938 -1.050", "O -2.491 0.578 -1.565", "O 1.716 0.521 -1.604", "H 0.848 -0.988 -1.400", "H -2.388 -1.311 1.086", "H -0.684 -4.003 0.605", "H -0.850 1.326 1.902", "H 2.528 1.677 1.222", "H -0.284 1.796 -0.026", "H 0.406 1.458 -1.442", "H -1.237 1.411 -1.326", "H -2.352 -0.172 -0.936", "H -2.502 0.180 -2.449", "H 2.427 0.684 -2.243", "H 2.095 0.642 -0.690"], "saddle 2": ["O -1.418 1.859 -0.922", "Si 0.153 1.629 -0.576", "O 1.008 0.925 -1.765", "O 0.745 3.101 -0.237", "O 0.161 0.620 0.772", "B 1.387 -0.061 1.357", "O 1.372 -1.408 0.883", "O 2.580 0.646 1.055", "Cl 1.068 -0.013 3.310", "O -2.353 -0.770 -1.157", "O -1.958 -0.354 1.427", "O 0.214 -1.675 -1.569", "H -1.931 1.044 -1.127", "H 0.826 -0.039 -1.896", "H 1.691 3.198 -0.049", "H 2.169 -1.897 1.133", "H 2.691 1.447 1.585", "H -2.300 -0.667 0.542", "H -1.533 -1.256 -1.418", "H -3.085 -1.162 -1.656", "H -1.822 -1.148 1.971", "H -0.846 0.160 1.130", "H 0.523 -2.419 -2.107", "H 0.658 -1.760 -0.687"], "intermediate 2": ["O -1.373 1.808 -0.911", "Si 0.192 1.576 -0.556", "O 1.060 0.863 -1.725", "O 0.790 3.035 -0.187", "O 0.182 0.555 0.799", "B 1.414 -0.140 1.403", "O 1.383 -1.482 0.923", "O 2.596 0.571 1.080", "Cl 1.094 -0.074 3.338", "O -2.315 -0.778 -1.244", "O -1.968 -0.490 1.419", "O 0.260 -1.725 -1.554", "H -1.881 0.993 -1.140", "H 0.875 -0.100 -1.862", "H 1.736 3.130 -0.002", "H 2.171 -1.983 1.175", "H 2.727 1.362 1.620", "H -2.592 0.134 1.824", "H -1.494 -1.277 -1.471", "H -3.021 -1.130 -1.805", "H -2.330 -0.697 0.520", "H -0.763 0.135 1.115", "H 0.575 -2.465 -2.094", "H 0.685 -1.823 -0.665"], "saddle 3": ["O 0.732 -1.233 3.203", "Si 0.882 -1.126 1.581", "O 2.443 -1.264 1.121", "O -0.067 -2.329 1.037", "O 0.393 0.348 1.002", "B 1.026 1.178 -0.686", "O 0.273 0.515 -1.625", "O 2.378 0.869 -0.654", "Cl 0.561 2.929 -0.297", "O -0.054 -2.242 -1.652", "O -2.385 1.134 -1.608", "O -2.160 0.840 1.132", "H 1.230 -0.613 3.757", "H 2.703 -0.638 0.412", "H -0.109 -2.408 0.046", "H -0.679 0.777 -1.657", "H 2.915 1.508 -0.164", "H 0.708 -2.699 -2.040", "H 0.142 -1.282 -1.753", "H -2.363 1.002 0.181", "H -2.952 0.493 -2.067", "H -2.638 2.001 -1.963", "H -0.589 0.575 1.104", "H -2.390 1.663 1.590"], "the products' complex": ["O 2.487 -3.344 1.209", "Si 1.504 -2.117 0.764", "O 0.701 -2.481 -0.638", "O 2.495 -0.839 0.582", "O 0.337 -1.862 1.868", "B -0.317 1.557 0.799", "O 1.011 1.388 0.305", "O -1.380 1.309 -0.262", "Cl -0.629 3.425 1.295", "O -1.335 2.815 -2.375", "O -0.528 0.685 1.905", "O -1.606 -1.082 -1.128", "H 2.149 -4.251 1.190", "H 1.219 -2.636 -1.444", "H 2.029 0.031 0.467", "H 1.202 1.921 -0.479", "H -1.345 1.914 -1.076", "H -1.446 0.331 -0.585", "H -0.459 2.832 -2.795", "H -1.529 3.744 -2.169", "H -2.317 -1.551 -0.664", "H -1.410 0.773 2.292", "H -0.039 -0.943 1.912", "H -0.792 -1.620 -0.974"], "saddle 4": ["O 1.232 -1.924 -0.469", "Si 1.161 -1.229 0.997", "O 2.603 -0.506 1.273", "O 0.959 -2.350 2.170", "O -0.058 -0.124 1.074", "B -2.077 -0.312 0.743", "O -2.543 0.430 1.796", "O -2.163 0.197 -0.537", "Cl -2.196 -2.149 0.819", "O 0.470 2.311 0.341", "O -0.185 -0.552 -2.301", "O 1.344 1.736 -2.159", "H 0.738 -1.484 -1.209", "H 2.763 -0.103 2.140", "H 0.127 -2.847 2.192", "H -2.497 -0.011 2.657", "H -2.255 1.164 -0.549", "H -0.985 -0.314 -1.777", "H 1.193 2.711 0.847", "H 0.159 0.836 0.828", "H -0.504 -0.969 -3.116", "H 0.803 0.930 -2.335", "H 1.087 2.370 -2.846", "H 0.826 2.189 -0.579"], "intermediate 3": ["O -2.944 0.522 0.099", "Si -1.550 0.906 0.846", "O -0.724 2.097 0.047", "O -2.036 1.402 2.325", "O -0.492 -0.306 0.946", "B -0.045 -1.454 0.237", "O -0.851 -2.612 0.264", "O 0.208 -1.156 -1.253", "Cl -2.359 -0.732 -2.656", "O 2.991 0.139 0.576", "O 1.356 -1.754 0.811", "O 1.406 1.155 -1.387", "H -2.864 0.132 -0.809", "H -1.180 2.928 -0.155", "H -1.371 1.707 2.959", "H -1.313 -2.707 1.109", "H 0.736 -0.305 -1.410", "H -0.658 -1.067 -1.785", "H 2.058 -0.975 0.754", "H 2.551 0.664 -0.135", "H 3.009 0.714 1.358", "H 1.759 -2.568 0.463", "H 1.627 1.581 -2.230", "H 0.685 1.689 -0.972"]}, "run_times": ["search by a learned potential (OrbMol-v2) plus a model of solvation (24 atoms): 799 s on 32 vCPUs (AMD EPYC).", "convergence of saddles, with the descents to their ends, by B3LYP-D4 in C-PCM water, in PySCF, 10 runs (24 atoms): 75 to 933 s each on 8 vCPUs (AMD EPYC).", "relaxation of the lowest candidates by B3LYP-D4 in C-PCM water, in PySCF, 7 runs (24 atoms): 43 to 391 s each on 8 vCPUs (AMD EPYC, Intel Xeon).", "vibrations by B3LYP-D4 in C-PCM water, in PySCF, 11 runs (13 to 24 atoms): 165 to 985 s each on 16 vCPUs (AMD EPYC, Intel Xeon).", "def2-TZVPD single points in PySCF, in four functionals in SMD water, and in ωB97M-V also in C-PCM and a vacuum, 18 runs (2 to 24 atoms): 9 to 1,042 s each on 4 vCPUs (AMD EPYC, Intel Xeon).", "search by a learned potential (OrbMol-v2) plus a model of solvation, 4 runs (11 to 13 atoms): 124 to 195 s each on 16 vCPUs (AMD EPYC, Intel Xeon).", "relaxation of the lowest candidates by B3LYP-D4 in C-PCM water, in PySCF, 5 runs (2 to 13 atoms): 16 to 324 s each on 4 vCPUs (AMD EPYC).", "vibrations by B3LYP-D4 in C-PCM water, in PySCF, 4 runs (2 to 11 atoms): 7 to 170 s each on 4 vCPUs (AMD EPYC).", "search by a learned potential (OrbMol-v2) plus a model of solvation, 3 runs (2 to 9 atoms): 9 to 208 s each on 4 vCPUs (AMD EPYC)."]}